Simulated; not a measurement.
{"formula": "Mg5SeS4", "space_group": "I4/mmm", "property": "point defect", "of": {"defect": "S vacancy", "site": ["S", "4e", 0, 0, 0.1018]}, "method": {"name": "HSE06 supercell at one k-point, with the atoms held where r²SCAN left them after a search in PBEsol, and corrected for its size", "program": "VASP 6.6.1, with our DFT code for the band gap and the permittivities, and pydefect 0.10.1 for the correction", "known_error": "Seven anion vacancies' levels were 0.5 eV from measured ones on average."}, "notes": ["The remaining notes are on the crystal's structure and ground state.", "The gap in r²SCAN is typically 20 to 30% too narrow, by our tests."], "caution": "Some of these results are doubtful; see the notes after them.", "values": {"host_band_gap_eV": 3.51, "stable_charges": [2, 1, 0], "further_charges_may_be_stable": true, "transition_levels": [{"charges": "+2/+1", "above_valence_band_eV": 2.2, "below_conduction_band_eV": 1.32}, {"charges": "+1/0", "above_valence_band_eV": 2.51, "below_conduction_band_eV": 1.0}]}, "structure": {"cell": {"a": 3.722, "c": 26.274}, "sites": [["Mg", "2a", 0, 0, 0], ["Mg", "4e", 0, 0, 0.2003], ["Mg", "4e", 0, 0, 0.3964], ["Se", "2b", 0, 0, 0.5], ["S", "4e", 0, 0, 0.1018], ["S", "4e", 0, 0, 0.2989]], "relaxed_in": "r²SCAN", "starting_structure": "a calculated one from the Alexandria database"}, "ground_state": {"method": "r²SCAN", "program": "our DFT code", "energy_above_hull_meV_per_atom": 13, "magnetic_order": "none"}, "notes_on_the_results": {"notes": ["Charges from +2 to 0 were calculated, in a supercell of 90 atoms whose images lie 11.2 Å apart. There, at one mean-value k-point, away from Γ, VASP relaxed eight defect structures with PBEsol, and then, with r²SCAN, the best at each charge that the defect held. A relaxation stops, often at its first step in the second functional, once it is predicted to gain under 4 meV more in the first or 8 meV in the second, and that gain is counted. One that runs out of steps may have up to 50 meV left. The size correction (after Kumagai and Oba) uses a static permittivity of 15.5 to 15.9 by axis. Of two sites it is on the one that is lowest at a charge of +2, by 0.22 eV in PBEsol. Its other charges were started only there, and on another site its levels may differ.", "VASP then ran HSE06 on three of the defect's structures and on the perfect cell, with the atoms held. Those are the states that were stable in r²SCAN or might become so, and the hybrid hasn't tested any other charge. The valence-band top is the perfect cell's highest level, moved by r²SCAN's step from its k-point to the true top, and the gap of 3.5 eV is HSE06's by our DFT code.", "As the Fermi level rises through the gap, the defect's charge goes from +2 to +1, then 0. (+2/+1) lies 2.20 eV above the valence-band top and 1.32 eV below the conduction-band bottom. (+1/0) lies 2.51 eV above the valence-band top and 1.00 eV below the conduction-band bottom. No negative state was found to be stable in the gap.", "Counting from the valence-band top, the study from r²SCAN's energies, in the same gap, has (+2/+1) at 2.23 eV; (+1/0) at 2.63 eV.", "At a charge of +2, its 6 nearest Mg (at first 2.59 to 2.68 Å away) move about 0.3 Å outwards. At a charge of +1, with one unpaired electron, its 6 nearest Mg (at first 2.59 to 2.68 Å away) move about 0.15 Å outwards. At a charge of 0, its 6 nearest Mg (at first 2.59 to 2.68 Å away) move about 0.05 Å inwards.", "No run was made at a negative charge, since the search stops where PBEsol shows no level of the defect's own for more electrons, so such a state isn't ruled out.", "HSE06 often makes so wide a gap too narrow, by a few tenths of an eV or, in the widest, by over 2 eV, so levels may lie further from one edge or both than is given, and one just inside the true gap may be missed."]}, "run_times": {"this_property": ["Our DFT code, r²SCAN single point (10 atoms, 49 k-points): 6 s on 4 vCPUs (AMD EPYC).", "Our DFT code, HSE06 single point with band energies (10 atoms, 25 k-points, bands at 4 k-points): 22 s on 16 vCPUs (AMD EPYC).", "Our DFT code, r²SCAN single point with band energies (10 atoms, 144 k-points, bands at 4 k-points): 6 s on 4 vCPUs (AMD EPYC).", "Our DFT code, r²SCAN DFPT Γ-point phonons, permittivity and Born charges with their ground state (10 atoms, 49 k-points, further k-points of its own for the field's response): 23 s on 16 vCPUs (Intel Xeon).", "pydefect, finite-size charge corrections, 9 runs: 2 to 3 s each on 4 vCPUs, summing to 20 s.", "Its runs, timed or not, include those on the perfect crystal, and the semilocal search for the defect's structures."]}}